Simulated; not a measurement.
{"series": "Capture at the (-2/-3) level of Mg_Ga in wurtzite GaN, alone and with a neighbouring defect", "what_changes": "the neighbour", "about": "These values are gathered from the members' own records, and the series may have further members that aren't given here. A pair of members is compared in the methods that have both. The methods disagree on it if two put it in opposite orders, each by more than any stated margin, and it's otherwise too close to tell if one is within that margin. Signs are counted likewise. A percentage is null where the mean size is within the margin. Agreement between methods doesn't show that they're right.", "quantities": [{"quantity": "the level above the valence band, in eV", "methods_and_checks": ["DFT, in supercells of 120 to 224 sites, with the screened hybrid HSE06, r²SCAN with 1/ε∞ of exact exchange (DD-r²SCAN), the middle-range hybrid HISS and plain r²SCAN. Each has its own band edges and its own curves, along the line between the two charges' minima. A small v is a vacancy. HSE06's levels passed their lab check, missing 55 measured ones, mostly in Si, Ge and GaN, by 0.13 eV on average (10% of the gap), while HISS's and r²SCAN's failed it. HSE06's differences within a host missed by 0.14 eV, nearly their own mean size, its only three in oxides were about 0.4 eV too shallow, and no gate oxide or silicon nitride was checked."], "members": [{"member": "Mg_Ga–v_Ga", "note": "Its own record has further notes.", "HSE06": 2.18, "DD-r²SCAN": 2.48, "HISS": 2.63, "r²SCAN": 1.69}, {"member": "Li_Ga–Mg_Ga", "note": "Its own record has further notes.", "HSE06": 1.97, "DD-r²SCAN": 2.27, "HISS": 2.44, "r²SCAN": 1.45}], "agreement": {"margin": 0.03, "all methods": {"on_each_member's_sign": {"agree": 2, "disagree": 0}, "on_each_pair's_order": {"agree": 1, "disagree": 0}}, "DD-r²SCAN against HSE06": {"on_each_member's_sign": {"agree": 2, "disagree": 0}, "on_each_pair's_order": {"agree": 1, "disagree": 0}, "mean_difference": 0.3, "mean_absolute_difference_as_percent_of_the_mean_size": 14.5, "mean_absolute_difference_in_changes_between_members_as_percent_of_their_mean_size": 0.0}, "HISS against HSE06": {"on_each_member's_sign": {"agree": 2, "disagree": 0}, "on_each_pair's_order": {"agree": 1, "disagree": 0}, "mean_difference": 0.46, "mean_absolute_difference_as_percent_of_the_mean_size": 22.2, "mean_absolute_difference_in_changes_between_members_as_percent_of_their_mean_size": 9.5}, "r²SCAN against HSE06": {"on_each_member's_sign": {"agree": 2, "disagree": 0}, "on_each_pair's_order": {"agree": 1, "disagree": 0}, "mean_difference": -0.505, "mean_absolute_difference_as_percent_of_the_mean_size": 24.3, "mean_absolute_difference_in_changes_between_members_as_percent_of_their_mean_size": 14.3}}}, {"quantity": "the mean of the two charges' relaxation energies, in eV", "methods_and_checks": ["DFT, in supercells of 120 to 224 sites, with the screened hybrid HSE06, r²SCAN with 1/ε∞ of exact exchange (DD-r²SCAN), the middle-range hybrid HISS and plain r²SCAN. Each has its own band edges and its own curves, along the line between the two charges' minima. A small v is a vacancy. These missed their lab check: 20 in HSE06, mostly in GaN, were too large by 0.17 eV on average (53% of their mean), as an offset and not a factor, though changes within a host were good to 28%."], "members": [{"member": "Mg_Ga–v_Ga", "note": "Its own record has further notes.", "HSE06": 0.61, "DD-r²SCAN": 0.64, "HISS": 0.73, "r²SCAN": 0.43}, {"member": "Li_Ga–Mg_Ga", "note": "Its own record has further notes.", "HSE06": 0.73, "DD-r²SCAN": 0.76, "HISS": 0.85, "r²SCAN": 0.56}], "agreement": {"margin": 0.03, "all methods": {"on_each_member's_sign": {"agree": 2, "disagree": 0}, "on_each_pair's_order": {"agree": 1, "disagree": 0}}, "DD-r²SCAN against HSE06": {"on_each_member's_sign": {"agree": 2, "disagree": 0}, "on_each_pair's_order": {"agree": 1, "disagree": 0}, "mean_difference": 0.03, "mean_absolute_difference_as_percent_of_the_mean_size": 4.5, "mean_absolute_difference_in_changes_between_members_as_percent_of_their_mean_size": 0.0}, "HISS against HSE06": {"on_each_member's_sign": {"agree": 2, "disagree": 0}, "on_each_pair's_order": {"agree": 1, "disagree": 0}, "mean_difference": 0.12, "mean_absolute_difference_as_percent_of_the_mean_size": 17.9, "mean_absolute_difference_in_changes_between_members_as_percent_of_their_mean_size": 0.0}, "r²SCAN against HSE06": {"on_each_member's_sign": {"agree": 2, "disagree": 0}, "on_each_pair's_order": {"agree": 1, "disagree": 0}, "mean_difference": -0.175, "mean_absolute_difference_as_percent_of_the_mean_size": 26.1, "mean_absolute_difference_in_changes_between_members_as_percent_of_their_mean_size": 8.3}}}, {"quantity": "the classical barrier to capturing an electron, in eV, where the level is in the gap and the curves give one under 2.5", "methods_and_checks": ["DFT, in supercells of 120 to 224 sites, with the screened hybrid HSE06, r²SCAN with 1/ε∞ of exact exchange (DD-r²SCAN), the middle-range hybrid HISS and plain r²SCAN. Each has its own band edges and its own curves, along the line between the two charges' minima. A small v is a vacancy. These missed their lab check: half of 16 in HSE06 were 0.12 to 2.3 eV where the measured activation energy is under 0.09, so a high one doesn't show that the real capture is slow."], "members": [{"member": "Mg_Ga–v_Ga", "note": "Its own record has further notes. HSE06's and r²SCAN's rest on an extended curve.", "HSE06": 0.05, "r²SCAN": 0.02}, {"member": "Li_Ga–Mg_Ga", "note": "Its own record has further notes.", "HSE06": 0.06, "r²SCAN": 0.02}]}, {"quantity": "the classical barrier to capturing a hole, in eV, where the level is in the gap and the curves give one under 2.5", "methods_and_checks": ["DFT, in supercells of 120 to 224 sites, with the screened hybrid HSE06, r²SCAN with 1/ε∞ of exact exchange (DD-r²SCAN), the middle-range hybrid HISS and plain r²SCAN. Each has its own band edges and its own curves, along the line between the two charges' minima. A small v is a vacancy. These missed their lab check: half of 16 in HSE06 were 0.12 to 2.3 eV where the measured activation energy is under 0.09, so a high one doesn't show that the real capture is slow."], "members": [{"member": "Mg_Ga–v_Ga", "note": "Its own record has further notes. HSE06's, DD-r²SCAN's, HISS's and r²SCAN's rest on an extended curve."}, {"member": "Li_Ga–Mg_Ga", "note": "Its own record has further notes. HSE06's, DD-r²SCAN's and HISS's rest on an extended curve."}]}]}